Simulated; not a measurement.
{"formula": "FeIn2Se4", "space_group": "I-42m", "property": "relaxed structure and formation energy", "method": {"name": "r²SCAN+rVV10", "program": "dft", "known_error": "On compounds with a large volume per atom in our tests, it missed measured formation enthalpies by 0.06 eV per atom and volumes by 1.7% on average. Its competing phases and elements may have used any of our builds. Put on one zero, their energies agreed within 0.13 meV per atom in nine of ten, but about one magnetic run in fifty ended in another state."}, "notes": ["A learned potential took the relaxation's first steps, and DFT finished it. No distortion of lower symmetry was looked for, except any that an order of spins or orbitals brings, so the crystal may be unstable against one.", "The hull is built from a list of measured and predicted phases of these elements, in the same method. Most of those were relaxed by a learned potential and then loosely by DFT, which in a few left the potential's cell as it was.", "In our tests the cohesive energies of 22 transition metals missed by 0.4 eV per atom on average, and a compound carries its elements' errors in proportion.", "Our list of phases has no other structure of this formula, so none was compared.", "Its gap is called direct or indirect in the zone of the magnetic cell, which is twice as large as the crystal's primitive cell and folds its bands.", "Without a U, the gap in r²SCAN+rVV10 of a compound with moments on an open d shell can be several times too narrow.", "r²SCAN+rVV10 can choose the wrong magnetic order, or give one to a crystal that really has none."], "structure": {"cell": {"a": 5.763, "c": 11.462}, "sites": [["Fe", "2a", 0, 0, 0], ["In", "4d", 0, 0.5, 0.25], ["Se", "8i", 0.242, 0.242, 0.3909]], "relaxed_in": "r²SCAN+rVV10", "before_relaxation": {"source": "a calculated one from the Alexandria database", "space_group": "I-42m", "cell": {"a": 5.904, "c": 11.517}, "sites": [["Fe", "2a", 0, 0, 0], ["In", "4d", 0, 0.5, 0.25], ["Se", "8i", 0.2495, 0.2495, 0.392]]}}, "values": {"formation_energy_eV_per_atom": -0.576, "energy_above_hull_meV_per_atom": 14, "cohesive_energy_eV_per_atom": 3.58, "band_gap_eV": 0.36, "gap_is_direct": false, "least_direct_gap_eV": 0.44, "density_g_per_cm3": 5.25, "volume_Å3_per_atom": 27.19, "magnetic_order": "antiferromagnetic", "kind_of_order_is_decided_in_this_method": true, "net_moment_μB_per_formula_unit": 0.0, "dimensions_of_bonding": 3, "is_polar": false, "nearest_neighbours_Å": {"Fe–Se": 2.45, "In–Se": 2.6}, "neighbours": {"Fe": "4 Se at 2.45 Å [FeSe₄ tetrahedron, angles 105 to 119°]", "In": "4 Se at 2.60 Å [InSe₄ tetrahedron, angles 103 to 113°]", "Se": "1 Fe at 2.45 Å and 2 In at 2.60 Å"}, "lowest_mixture_of_other_formulas": [{"formula": "In2Se3", "space_group": "I4_1/amd", "share_of_atoms": 0.714, "formation_energy_eV_per_atom": -0.674, "structure_is_by_analogy": true}, {"formula": "FeSe", "space_group": "P4/nmm", "share_of_atoms": 0.286, "formation_energy_eV_per_atom": -0.382, "structure_is_from": "the Materials Project"}], "energy_above_that_mixture_meV_per_atom": 14}, "notes_on_the_results": {"notes": ["Through its 4 Se, Fe shares corners with 8 In. Through its 4 Se, In shares corners with 4 Fe and 4 In (In–Se–In 103°).", "The formation energy is relative to ferromagnetic bcc Fe, fcc In and trigonal Se."]}, "run_times": {"relaxation_and_ground_state": ["The learned potential PET-OMat, first guess at the structure, which DFT may not use (7 atoms): 10 s on 4 vCPUs (AMD EPYC).", "r²SCAN+rVV10 single point, 5 runs (7 atoms): from 15 s (200 k-points, light settings) to 52 s (432 k-points, spin-polarised) on 4 vCPUs (AMD EPYC), summing to 2.2 min.", "r²SCAN+rVV10 single point, 6 runs (spin-polarised): from 12 s (14 atoms, 100 k-points, light settings) to 42 s (14 atoms, 300 k-points) on 16 vCPUs (AMD EPYC), summing to 2.3 min.", "r²SCAN+rVV10 relaxation (7 atoms, 200 k-points, spin-polarised, 6 steps): 19 s on 16 vCPUs (AMD EPYC).", "r²SCAN+rVV10 single point with band energies, 2 runs (14 atoms, 300 k-points, spin-polarised): 51 s (bands at 30 k-points) and 1.7 min (bands at 140 k-points) on 16 vCPUs (AMD EPYC).", "Together these used 92 vCPU-minutes."]}}